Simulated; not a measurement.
{"formula": "Co5Ni6Pt", "space_group": "Cmmm", "property": "plasma frequency and Fermi velocity", "method": {"name": "r²SCAN", "program": "The DFT code and BoltzTraP2 26.3.1", "known_error": "In our tests on 28 metals, its plasma frequencies missed the measured ones by 13% in the median and were mostly too high, most of all in the magnets Fe and FeSn, at 1.7 and 2.6 times the measured."}, "notes": ["BoltzTraP2 interpolated the bands from 4707 irreducible k-points. The sums over the Fermi surface are at 300 K, without spin–orbit coupling. The plasma frequency is Drude's, unscreened. All electrons are taken to have one mean free path λ, which isn't calculated. Correlations that make electrons heavier are left out.", "These are the figures of the magnetic order that is given, and can change much with that order.", "The remaining notes are on the crystal's structure and ground state.", "r²SCAN puts the magnetic metals Cr, Fe and Co too low in energy beside many of their compounds, so one that has been made can seem unstable, most of all where that element is among its competing phases.", "r²SCAN can give a metal moments that are too large, or that the real one lacks, and can choose the wrong order."], "values": {"plasma_frequency_eV": 5.82, "rms_fermi_velocity_1e5_m_per_s": 4.59, "resistivity_times_mean_free_path_1e-16_ohm_m2": 9.24, "lowest_plasma_frequency_eV": 5.7, "highest_plasma_frequency_eV": 5.89, "resistivity_times_mean_free_path_along_best_axis_1e-16_ohm_m2": 8.95, "resistivity_times_mean_free_path_along_worst_axis_1e-16_ohm_m2": 9.51, "spin_polarisation_of_current_percent": 69}, "structure": {"cell": {"a": 3.5, "b": 10.478, "c": 7.254}, "sites": [["Co", "2a", 0, 0, 0], ["Co", "4i", 0, 0.334, 0], ["Co", "4j", 0, 0.3243, 0.5], ["Ni", "4l", 0, 0.5, 0.2418], ["Ni", "8n", 0, 0.1686, 0.2442], ["Pt", "2d", 0, 0, 0.5]], "relaxed_in": "r²SCAN", "starting_structure": "a calculated one from the Alexandria database"}, "ground_state": {"method": "r²SCAN", "program": "dft", "energy_above_hull_meV_per_atom": 22, "magnetic_order": "ferromagnetic"}, "notes_on_the_results": {"notes": ["The plasma frequency is 5.89 eV along b, 5.88 along c and 5.70 along a, with a root mean square of 5.82.", "The resistivity times λ is 8.95 × 10⁻¹⁶ Ω m² along c, 9.29 along b and 9.51 along a, with a harmonic mean of 9.24.", "The mean plasma frequency is 5.35 eV for the majority spin and 2.31 eV for the minority spin, which add in squares. In these sums the two spins have 0.14 and 0.54 states per eV and atom, with root-mean-square velocities of 9.31 and 2.04 × 10⁵ m/s. With one relaxation time, the current's spin polarisation is 69%, in favour of the majority spin."]}, "run_times": {"this_property": ["r²SCAN single point with band energies, 30 runs (12 atoms, 750 k-points, spin-polarised): from 35 s (bands at 314 k-points) to 63 s (bands at 320 k-points) on 16 vCPUs (AMD EPYC), summing to 23 min.", "BoltzTraP2, band interpolation and Boltzmann transport, 4 runs (12 atoms): from 51 s (23 bands, 285 irreducible k-points) to 60 s (23 bands, 120 irreducible k-points) on 4 vCPUs, summing to 3.7 min.", "BoltzTraP2, band interpolation and Boltzmann transport (12 atoms, 24 bands, 4,707 irreducible k-points): 1.9 min on 32 vCPUs (AMD EPYC).", "Together these used 7.3 vCPU-hours."]}}